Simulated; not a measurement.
{"formula": "PtSnSe", "space_group": "Pca2_1", "property": "point defect", "of": {"defect": "F on Se's site"}, "method": {"name": "r²SCAN supercell at one k-point, searched from several starting structures in PBEsol, corrected for its size, and set against HSE06's band edges", "program": "VASP 6.6.1, with our DFT code for the band edges and the permittivity, and pydefect 0.10.1 for the correction", "known_error": "Twenty donors' levels were 0.15 eV from measured ones on average, but the seven deeper than 0.1 eV were 0.4 off and the worst 1.4; formation energies were 0.5 eV off for Schottky and Frenkel pairs, nearly all in halides, and a like calculation of neutral oxygen vacancies was 0.8 eV off."}, "notes": ["Charges from +1 to −1 were calculated, in a supercell of 48 atoms whose images lie 10.9 Å apart. There, at one mean-value k-point, away from Γ, VASP relaxed ten defect structures with PBEsol, and then, with r²SCAN, the best at each charge that the defect held. A relaxation stops, often at its first step in the second functional, once it is predicted to gain under 4 meV more in the first or 8 meV in the second, and that gain is counted. One that runs out of steps may have up to 50 meV left. The size correction (after Kumagai and Oba) uses a static permittivity of 25 to 29 by axis.", "F₂ is taken as no richer than at 1000 K and 1 bar, and all else is at 0 K.", "Only the nearest neighbours are listed, so longer bonds may be left out."], "caution": "Some of these results are doubtful; see the notes after them.", "structure": {"cell": {"a": 6.319, "b": 6.335, "c": 6.297}, "sites": [["Pt", "4a", 0.0009, 0.2457, 0], ["Sn", "4a", 0.1207, 0.6276, 0.1201], ["Se", "4a", 0.1223, 0.1286, 0.3783]], "relaxed_in": "r²SCAN", "starting_structure": "a calculated one from the Materials Cloud three-dimensional crystals database, as copied in the data set Massive Atomic Diversity"}, "values": {"host_band_gap_eV": 0.64, "stable_charges": [1, 0], "further_charges_may_be_stable": true, "transition_levels": [{"charges": "+1/0", "above_valence_band_eV": 0.64, "below_conduction_band_eV": 0.0, "kind": "shallow donor"}], "formation_energy_with_fermi_level_at_valence_band_top_eV": {"+1": 0.76, "0": 1.4}, "formation_energy_with_fermi_level_in_mid_gap_eV": 1.08, "growth_for_these_energies": {"favours_the_defect": "most", "chemical_potentials_from_elements_at_0_K_eV": {"F": -3.15, "Se": -0.7}, "in_equilibrium_with": ["solid PtSn from the Materials Project", "solid Sn₃F₈ from the Materials Project", "solid Pt₃Sn from the Materials Project"]}}, "ground_state": {"method": "r²SCAN", "program": "our DFT code", "energy_above_hull_meV_per_atom": 0, "magnetic_order": "none"}, "notes_on_the_results": {"notes": ["Aligned by the mean electrostatic potential, HSE06's valence-band top lies 0.18 eV below r²SCAN's, and its conduction-band bottom 0.03 eV above r²SCAN's, whose gap is 0.43 eV with the supercell's settings. These values leave out spin–orbit coupling, which hardly changes the ground state's gap. Unless it is said below, a deep level stays put while those edges move, so its depth changes by that edge's shift.", "The level (+1/0) is shallow: no deeper state of its electron was found by a search that began in PBEsol, and a hydrogen-like model with a calculated band mass of 0.18 free-electron masses binds it by under 0.01 eV.", "At a charge of +1, it has 1 Sn at 2.08 Å, where Se had 3 Pt at 2.61 Å and 1 Sn at 2.66 Å (of which 3 Pt are now 2.82 to 2.87 Å away), and lies 0.5 Å off the site.", "This method can miss carriers that trap themselves on low-spin Co in its oxides, so it may miss one on Pt here, and a shallow level may in truth be deep. At a charge of −1 the extra electrons spread widely from each of the search's usual starting structures that settled in PBEsol, whose conduction band lies too low. So four distorted starting structures were relaxed again at a k-point where that band lies 0.20 eV higher. None gave a settled structure with those electrons localised in the gap. A DX centre isn't ruled out.", "The remaining notes are on the crystal's structure and ground state.", "In r²SCAN, a gap as narrow as this crystal's is often half the real one, or less."]}, "run_times": {"this_property": ["Our DFT code, r²SCAN single point (12 atoms, 36 k-points): 12 s on 4 vCPUs (AMD EPYC).", "Our DFT code, HSE06 single point with band energies, 2 runs (12 atoms, 54 k-points): 1.8 min (bands at 1 k-point) and 2.9 min (bands at 6 k-points) on 16 vCPUs (AMD EPYC).", "Our DFT code, HSE06 single point (12 atoms, 54 k-points): 75 s on 16 vCPUs (AMD EPYC).", "Our DFT code, r²SCAN single point with band energies (12 atoms, 5×5×5 k-mesh, bands at 4 k-points): 19 s on 4 vCPUs (AMD EPYC).", "Our DFT code, r²SCAN DFPT Γ-point phonons, permittivity and Born charges with their ground state (12 atoms, 150 k-points, 576-point k-mesh for the density and further k-points of its own for the field's response): 5.6 min on 16 vCPUs (AMD EPYC).", "pydefect, finite-size charge corrections, 9 runs: 2 to 3 s each on 4 vCPUs (Intel Xeon), summing to 21 s.", "Its runs, timed or not, include those on the perfect crystal, and any on an element, but not those behind its hull of competing phases."]}}